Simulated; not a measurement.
{"formula": "Li3UTe4", "space_group": "P2/c", "property": "magnetic ground state among collinear orders", "method": {"name": "r²SCAN+rVV10", "program": "dft", "known_error": "On compounds of Ce, Yb and the actinides in our tests, it told rightly whether a magnet has a net moment or is an antiferromagnet in 29 of 41, and gave moments to 30 of 43 that have no magnetic order. Its competing phases and elements may have used any of our builds. Put on one zero, their energies agreed within 0.13 meV per atom in nine of ten, but about one magnetic run in fifty ended in another state."}, "notes": ["The moments are spins alone, and a site's is that within a sphere whose radius is about 0.4 of its atom's shortest bond.", "A label such as Te1 counts that element's sites, in the structure's order.", "The values with spin–orbit coupling rest on a further run, with no atom moved and the spins started along c. All the others leave it out. A small change in an actinide's spin doesn't show that the coupling matters little.", "A partly filled 5f shell has several states in r²SCAN, and a calculation can end in one that is up to 0.1 eV per atom above the lowest, with another gap and another ranking of the magnetic orders.", "The moments on uranium are the spins alone, without the orbital moment, which opposes the spin and is usually as large or larger. The real moments on uranium, and their order, may be quite different, or they may vanish.", "With moments on an open 5f shell, the gap in r²SCAN+rVV10 was typically one to two thirds of HSE06's in our tests, both without spin–orbit coupling, which may narrow them."], "caution": "Some of these results are doubtful; see the notes after them.", "values": {"magnetic_order": "antiferromagnetic", "kind_of_order_is_decided_in_this_method": false, "net_moment_μB_per_formula_unit": 0.0, "site_moments_μB": {"U": [1.73, -1.73], "Te1": [0.07, -0.07]}, "with_spin_orbit": {"sizes_of_spin_moments_μB": {"U": 1.53}}, "without_it_on_the_same_k_points": {"sizes_of_spin_moments_μB": {"U": 1.73}}, "list_of_orders_from_another_structure_or_filling": [{"order": "the ground state's order (spins opposed in all of the U–U pairs at 4.43 Å, none at 7.14 Å and all at 7.31 Å)", "energy_meV_per_magnetic_atom": -280}, {"order": "spins opposed in all of the U–U pairs at 4.43 Å, all at 7.14 Å and all at 7.31 Å", "energy_meV_per_magnetic_atom": -276}, {"order": "spins opposed in all of the U–U pairs at 4.43 Å, all at 7.14 Å and none at 7.31 Å", "energy_meV_per_magnetic_atom": -274}, {"order": "spins opposed in all of the U–U pairs at 4.43 Å, none at 7.14 Å and none at 7.31 Å", "energy_meV_per_magnetic_atom": -274}, {"order": "parallel spins", "energy_meV_per_magnetic_atom": 0}]}, "structure": {"cell": {"a": 7.314, "b": 8.528, "c": 7.408, "beta": 110.04}, "sites": [["Li", "2e", 0, 0.1175, 0.25], ["Li", "2e", 0, 0.6364, 0.25], ["Li", "2f", 0.5, 0.8843, 0.25], ["U", "2f", 0.5, 0.3579, 0.25], ["Te", "4g", 0.243, 0.124, 0.0045], ["Te", "4g", 0.2548, 0.3822, 0.501]], "relaxed_in": "r²SCAN+rVV10", "starting_structure": "a calculated one from the Alexandria database"}, "ground_state": {"method": "r²SCAN+rVV10", "program": "dft", "energy_above_hull_meV_per_atom": 70}, "notes_on_the_results": {"notes": ["By their coarse meshes of k-points, the list's energies can be several meV off.", "The runs in the list of orders had another structure, spin state or filling of the orbitals than the ground state, so their energies don't measure the coupling of its spins.", "Spins are opposed in all of the U–U pairs at 4.43 Å. The spins form (110) layers 1.5 to 3.8 Å apart, two up and two down.", "This is the lowest state found from 12 collinear starts. The list's distances and energies, per U, are from rougher runs with fewer k-points, on the structure to which parallel spins first relaxed. With the two compared states relaxed and with the full k-points, this state lies 259 meV per U below parallel spins. The list leaves out further states, from −266 up. In the list, the state at 0 is a metal.", "The ground state's band edges weren't searched for again with spin–orbit coupling, so its gap with that may be too wide.", "Its orders lie further apart than couplings of spins could put them, mostly by their fillings of the 5f orbitals, so the order is in doubt."]}}